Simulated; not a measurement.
{"formula": "ZnS", "space_group": "P3m1", "property": "second-order optical susceptibility", "method": {"name": "r²SCAN perturbation theory to third order, for the electrons at low frequency with the ions held", "program": "The DFT code, with our own scripts for the figures over directions", "known_error": "In our tests on 17 crystals with gaps over 1.5 eV in r²SCAN, a main entry was typically 15% from the one measured with infrared light and at worst 3 times it, in NaNO₂, and small entries were far rougher."}, "notes": ["The response has local fields but no excitons, and keeps r²SCAN's own gap, which is about 2.7 eV on its k-mesh, though a mesh can miss the band edges.", "d is half of χ⁽²⁾, in Voigt's notation with x along a and z along c. Symmetry, and Kleinman's at low frequency, gives the entries that aren't listed, and all change sign in the inverted crystal.", "A powder's d is Kurtz and Perry's root mean square over orientations, which ignores phase matching. The largest d is a size, without its sign.", "The remaining notes are on the crystal's structure and ground state.", "The gap in r²SCAN is typically 20 to 30% too narrow, by our tests."], "structure": {"cell": {"a": 3.809, "c": 43.622}, "sites": [["Zn", "1a", 0, 0, 0], ["Zn", "1a", 0, 0, 0.143], ["Zn", "1a", 0, 0, 0.2861], ["Zn", "1a", 0, 0, 0.5003], ["Zn", "1a", 0, 0, 0.7144], ["Zn", "1b", "1/3", "2/3", 0.0714], ["Zn", "1b", "1/3", "2/3", 0.2145], ["Zn", "1b", "1/3", "2/3", 0.3575], ["Zn", "1b", "1/3", "2/3", 0.6431], ["Zn", "1b", "1/3", "2/3", 0.8572], ["Zn", "1c", "2/3", "1/3", 0.4289], ["Zn", "1c", "2/3", "1/3", 0.5718], ["Zn", "1c", "2/3", "1/3", 0.7858], ["Zn", "1c", "2/3", "1/3", 0.9287], ["S", "1a", 0, 0, 0.0535], ["S", "1a", 0, 0, 0.1966], ["S", "1a", 0, 0, 0.3397], ["S", "1a", 0, 0, 0.5539], ["S", "1a", 0, 0, 0.7679], ["S", "1b", "1/3", "2/3", 0.125], ["S", "1b", "1/3", "2/3", 0.2681], ["S", "1b", "1/3", "2/3", 0.411], ["S", "1b", "1/3", "2/3", 0.6966], ["S", "1b", "1/3", "2/3", 0.9108], ["S", "1c", "2/3", "1/3", 0.4823], ["S", "1c", "2/3", "1/3", 0.6253], ["S", "1c", "2/3", "1/3", 0.8393], ["S", "1c", "2/3", "1/3", 0.9822]], "relaxed_in": "r²SCAN", "starting_structure": "a calculated one from the Materials Project"}, "values": {"powder_d_pm_per_V": 5.86, "largest_d_with_pump_and_harmonic_polarised_alike_pm_per_V": 11.4, "light_polarised_for_that_d": "along c", "d_pm_per_V": {"d33": 11.4, "d31": -5.11, "d22": 0.01}, "refractive_indices_for_light_polarised": {"across c": 2.323, "along c": 2.332}, "miller_ratio_pm_per_V": 0.068}, "measured": ["Measured on ZnS (P63mc): refractive index 2.285 (at 1400 nm, in the basal plane, 295 K).", "Measured on ZnS (P63mc): refractive index 2.356 (single crystal, at 633 nm, along c, uniaxial crystal).", "Measured on ZnS (wurtzite, P63mc): refractive index 2.26 (at 2000 nm, in the basal plane).", "Measured on ZnS (wurtzite, P63mc): refractive index 2.35 (single crystal, at 671 nm, along c, artificial crystals, microscope).", "Measured on ZnS (wurtzite, P63mc): refractive index 2.36 (at 589 nm, in the basal plane).", "Measured on ZnS (P63mc): refractive index 2.368 (single crystal, at 600 nm, along c, uniaxial crystal)."], "ground_state": {"method": "r²SCAN", "program": "dft", "energy_above_hull_meV_per_atom": 0, "magnetic_order": "none"}, "notes_on_the_results": {"notes": ["Miller's ratio is the powder's d over the cube of the mean linear susceptibility. The run bounds its own numerical error at 0.01 pm/V in an entry of d."]}, "run_times": {"this_property": ["r²SCAN DFPT Raman tensors and χ⁽²⁾ with their ground state (28 atoms, 36 k-points, 121-point k-mesh for the density and further k-points of its own for the field's response): 13 min on 16 vCPUs (Intel Xeon)."]}}